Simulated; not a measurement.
{"step": "cyclo[C(CH2)CHCHCHCH]* + O* → cyclo[C(CH2)CCHCHCH]* + OH*", "face": "Pt(111)", "about": "Part of a network of reactions for the thermal atomic layer deposition of Pt on itself. The slab was cut from the crystal at rev-vdW-DF2's lattice (a = 3.954 Å), and is 6.8 Å thick, with its lowest 50% of atoms held. In rev-vdW-DF2's tests of this slab with Cl, CO and an adatom, a finer k-mesh than the energies' moved an energy of adsorption by up to 0.02 eV (1.5%), a wider cell (where the site was the same) by 0.03 eV (1.7%), and more held layers by 0.04 eV (2.7%), where the percentages are of those energies' mean size.", "method": "Plane-wave PAW DFT in our DFT code. rev-vdW-DF2 made the structures and vibrations, from starts that learned potentials proposed, and r²SCAN+rVV10, optB88-vdW and RPBE are single points on those structures. optB88-vdW is close kin to rev-vdW-DF2, so their agreement shows little, and RPBE has no dispersion, so it binds large fragments too weakly. A star marks what is adsorbed. Each fragment is alone in its cell on a clean face, where a film that grows is crowded and rough. Energies are electronic, with no zero-point energy unless they say so. The slab is Pt76, with its lowest 38 atoms held, in a cell of 1.29 nm² by 22.5 Å, with a dipole correction. Its k-mesh is 2×2 shifted for structures and 3×3 shifted for energies, which are extrapolated from a Gaussian smearing of 0.2 eV. Each energy had a search for lower electronic states. rev-vdW-DF2's also tested for a magnet, and the other methods have spin only where it found one. Wavenumbers are with the slab held still, so by the reduced mass the stretch of a bond to one of its atoms is too low, by up to about half where that atom is much the lighter. Reactants and products are each at their lowest found, and apart, from runs that aren't among those timed here. Atoms count as bonded within 1.22 times the sum of their covalent radii plus 0.1 Å, and hollows of different stacking aren't told apart.", "search": "The learned potential PET-MAD began 18 scans and 40 guesses with the bonds half made, and refined the lowest, which it also tried at 24 other places. Another learned potential climbed from 32 copies of the lowest tops. DFT tried 2 of the lowest paths, and a lower one may exist. Moves between sites and conformers are taken to be faster than the step. One calculator jumped between all these structures, which is the likely cause of any warning on its trajectory's energy.", "known_errors": ["Against 15 barriers of small molecules on Ru, Rh, Ir and NiAl, derived from measurements (three are those of functionals that match molecular beams, one of them RPBE), the mean absolute error was 0.41 eV (46% of the mean size) in rev-vdW-DF2, 0.50 (55%) in r²SCAN+rVV10, 0.35 (39%) in optB88-vdW and 0.16 (18%) in RPBE. On average rev-vdW-DF2 put the 7 from the gas 0.56 eV (77%) too low, the 5 splittings on the surface 0.29 eV (31%) too low and the 3 recombinations 0.28 eV (22%) too high. In rev-vdW-DF2, 29 differences between them of over 0.2 eV (0.87 on average) were 58% off, and 86% had the right sign. So rev-vdW-DF2 missed our pass mark (0.2 eV and 25%, with differences under 50% off and 85% right in sign). RPBE met it. Trends between faces are barely tested. No measured case had a halogen, a precursor or a large ligand, or was on Mo or a silicide.", "A random 162 steps were searched again on PET-MAD alone, about three times as hard and from another seed. In rev-vdW-DF2 its top was over 0.1 eV lower (about 14% of a typical barrier) in 24, and that much higher in 11. Only 10 of the lower ones were converged saddles that lead to the products, and those were at most 0.5 eV lower.", "As a test of the program alone, VASP made r²SCAN+rVV10 single points on the same structures for 1099 steps of smaller fragments without spin. Its barriers differed from our DFT code's by a mean 0.004 eV (0.6% of their mean size), and by at most 0.03."], "outcome": "The top is a saddle that was converged on DFT's forces, with a negative curvature along its mode. DFT relaxations from its two sides gave the structures before and after it. Those could stop at 0.05 eV/Å, so either may be a shelf and no true minimum.", "top_above_the_reactants_eV": {"rev-vdW-DF2": 1.51, "r²SCAN+rVV10": 1.66, "optB88-vdW": 1.53, "RPBE": 1.5, "range": "0.16 eV, 10% of their mean size (0.15 eV without RPBE)"}, "reaction_energy_eV": {"rev-vdW-DF2": 0.86, "r²SCAN+rVV10": 0.87, "optB88-vdW": 0.91, "RPBE": 0.83, "range": "0.08 eV, 9% of their mean size (0.05 eV without RPBE)", "signs": "agree"}, "rates": {"about": "By transition-state theory, at kT/h over the highest in free energy of the top and the two sides, with no tunnelling, diffusion or count of equivalent paths. Where two fragments meet, a constant is per site, and is to be multiplied by both coverages. The adsorbate's atoms vibrate harmonically on a rigid slab, with imaginary modes and those under 50 cm⁻¹ raised to that, which understates the entropy of what is loosely bound.", "°C": [200, 300, 400], "forward": {"rev-vdW-DF2_zero_point_change_to_the_top_eV": -0.15, "rev-vdW-DF2_prefactor_over_the_top_at_300_°C_per_s": "6.9e+12", "log10_rate_constant_per_s": {"rev-vdW-DF2": [-1.7, 0.9, 2.7], "r²SCAN+rVV10": [-3.3, -0.4, 1.6], "optB88-vdW": [-1.9, 0.7, 2.5], "RPBE": [-1.6, 0.9, 2.8], "range": [1.7, 1.3, 1.2], "range_without_RPBE": [1.6, 1.3, 1.1]}}, "backward": {"rev-vdW-DF2_zero_point_change_to_the_top_eV": -0.12, "rev-vdW-DF2_prefactor_over_the_top_at_300_°C_per_s": "8.1e+12", "log10_rate_constant_per_s": {"rev-vdW-DF2": [7.2, 8.2, 8.9], "r²SCAN+rVV10": [5.8, 7.1, 8.0], "optB88-vdW": [7.5, 8.5, 9.2], "RPBE": [7.0, 8.0, 8.8], "range": [1.7, 1.4, 1.2], "range_without_RPBE": [1.7, 1.4, 1.2]}}}, "in_rev-vdW-DF2": {"apart": {"cyclo[C(CH2)CHCHCHCH]*": "C to 1 Pt (×5)", "O*": "O to 3 Pt", "cyclo[C(CH2)CCHCHCH]*": "C to 1 Pt (×5); C to 2 Pt", "OH*": "O to 2 Pt"}, "along_the_path": {"before": {"eV_against_the_top_on_the_structures_mesh": -1.04, "parting_C11–H12_Å": 1.09, "forming_H12–O13_Å": 2.92, "bonded": "C to 1 Pt (×5); O to 3 Pt"}, "top": {"eV_against_the_top_on_the_structures_mesh": 0.0, "parting_C11–H12_Å": 1.5, "forming_H12–O13_Å": 1.16, "bonded": "C to 1 Pt (×5); O to 2 Pt"}, "after": {"eV_against_the_top_on_the_structures_mesh": -0.07, "parting_C11–H12_Å": 1.95, "forming_H12–O13_Å": 1.01, "bonded": "C to 1 Pt (×6); O to 2 Pt"}}, "at_the_top": {"bonds_to_the_slab_Å": {"C1–Pt(s)": [2.11], "C5–Pt(s)": [2.14], "C7–Pt(s)": [2.22], "C9–Pt(s)": [2.28], "C11–Pt(s)": [2.08], "O13–Pt(s)": [2.08, 2.1]}, "own_bonds_Å": {"C1–C4": 1.45, "C4–C5": 1.47, "C5–C7": 1.49, "C7–C9": 1.44, "C4–C11": 1.46, "C9–C11": 1.48, "H12–O13": 1.16}, "bader_charge_e": -0.49, "bader_charges_e": {"C1": -0.05, "C4": -0.04, "C5": -0.06, "C7": -0.06, "C9": -0.06, "C11": -0.23, "O13": -0.84}, "work_function_eV": {"clean": 5.95, "with_it": 5.13}, "d_band_centre_of_the_bonded_atoms_when_clean_eV": -2.18, "largest_move_of_a_slab_atom_Å": 0.23, "wavenumbers_cm-1": "1005i 121 145 147 293 328 338 368 380 448 457 487 593 623 658 761 768 805 847 886 892 943 980 1002 1024 1065 1166 1217 1246 1291 1296 1307 1357 1428 2987 3054 3064 3083 3096", "structure_Å": "C1 0.00 0.00 2.17; H2 -0.99 -0.23 2.58; H3 0.45 0.90 2.60; C4 0.91 -1.13 2.09; C5 0.55 -2.55 2.16; H6 -0.33 -2.91 2.70; C7 1.84 -3.30 2.25; H8 1.90 -4.27 2.76; C9 2.91 -2.35 2.15; H10 3.93 -2.52 2.49; C11 2.35 -1.00 1.92; H12 2.96 0.37 1.90; O13 3.35 1.42 1.58; Pt(s) -0.22 0.43 0.11; Pt(s) 0.07 -2.45 0.08; Pt(s) 2.70 -3.53 0.22; Pt(s) 2.39 -0.78 -0.15; Pt(s) 2.09 2.16 0.07; Pt(s) 4.71 1.03 0.07"}}, "run_times": ["a search for a fragment's poses with the learned potential PET-MAD (88 atoms): 655 s on 16 vCPUs (AMD EPYC).", "a search for a step's saddles with the learned potential PET-MAD (89 atoms): 1,509 s on 16 vCPUs (Intel Xeon).", "rev-vdW-DF2 search for a saddle and its ends in our DFT code, with the learned potential PET-MAD choosing the steps (89 atoms): 1,117 s on 16 vCPUs (AMD EPYC).", "rev-vdW-DF2 relaxation of a slab in our DFT code (76 atoms): 85 s on 16 vCPUs (Intel Xeon).", "rev-vdW-DF2 single point on a slab in our DFT code, with a search for lower electronic states, 3 runs (76 to 89 atoms): 46 to 531 s each on 16 vCPUs (AMD EPYC, Intel Xeon).", "r²SCAN+rVV10 single point on a slab in our DFT code, with a search for lower electronic states, 2 runs (76 to 89 atoms): 208 to 1,385 s each on 16 vCPUs (AMD EPYC, Intel Xeon).", "optB88-vdW single point on a slab in our DFT code, with a search for lower electronic states, 2 runs (76 to 89 atoms): 71 to 153 s each on 16 vCPUs (AMD EPYC, Intel Xeon).", "RPBE single point on a slab in our DFT code, with a search for lower electronic states, 2 runs (76 to 89 atoms): 78 to 85 s each on 16 vCPUs (AMD EPYC, Intel Xeon).", "searches for saddles and their ends with a learned potential, and not DFT (89 atoms): 18 s on one shared H100.", "rev-vdW-DF2 force constants of an adsorbate by finite differences in our DFT code, 3 runs (89 atoms): 425 to 1,371 s each on 16 vCPUs (AMD EPYC, Intel Xeon)."]}